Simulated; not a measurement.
{"formula": "Y2ScGaN", "space_group": "P4/mmm", "property": "orbital make-up of the electronic states", "method": {"name": "r²SCAN, with Löwdin's projections of the states", "program": "our DFT code", "known_error": "In our tests on 61 crystals, our DFT code and VASP agreed within 0.05 eV on a centre and 1 point on a share nine times in ten, but another choice of orbitals often changes a share by 10 to 60% of itself, and typically moves a centre by 0.1 eV, or by 0.3 for an early metal's d and 0.7 for a metal's p."}, "notes": ["Our DFT code projects the states on free atoms' orbitals, made orthogonal by Löwdin's method, and our own script averages over energy, so counts and shares are approximate.", "A shell's centre is the mean energy of the middle 80% of its filled states, over all its element's atoms, and its marks are the means around their 10% and 90% points. Its count includes its share of the bonds, so a formally empty shell has one too.", "What a shell has below the lowest energy that is counted, as in the 2s bands of N, O and F, is left out, so its count can be short.", "Energies are from the Fermi level, and states are counted down to −12 eV, or −17 for Ga 4s. A shell may have gaps between its marks, so its centre is a mean and needn't be a level. Weight in a distant band can pull a mark far out, and the centre too.", "Densities of states are of both spins, and are converged to about 5%, except beside narrow peaks and in dips. Those at the Fermi level are averaged over about 0.1 eV, so beside a steep edge they take in its tail.", "The rest of the states lies in shells that aren't named, such as most elements' outer s, or in no orbital, as between the atoms. Most metals' empty p shells aren't projected on, so their neighbours' counts and shares take in part of that weight.", "The d shells of Y and Sc are wide enough to take in part of the neighbours' states, so their weight in the filled states and at the Fermi level can be too high."], "structure": {"cell": {"a": 4.733, "c": 4.409}, "sites": [["Y", "2e", 0, 0.5, 0.5], ["Sc", "1a", 0, 0, 0], ["Ga", "1c", 0.5, 0.5, 0], ["N", "1b", 0, 0, 0.5]], "relaxed_in": "r²SCAN", "starting_structure": "a calculated one from the Alexandria database"}, "values": {"filled_shells": {"Y 4d": {"electrons_per_atom": 1.9, "centre_eV": -2.48, "lower_mark_eV": -5.7, "upper_mark_eV": -0.4}, "Sc 3d": {"electrons_per_atom": 1.6, "centre_eV": -2.17, "lower_mark_eV": -5.2, "upper_mark_eV": -0.2}, "Ga 4s": {"electrons_per_atom": 1.2, "centre_eV": -6.48, "lower_mark_eV": -7.0, "upper_mark_eV": -5.1}, "Ga 4p": {"electrons_per_atom": 2.6, "centre_eV": -1.87, "lower_mark_eV": -3.2, "upper_mark_eV": -1.2}, "N 2p": {"electrons_per_atom": 4.2, "centre_eV": -4.27, "lower_mark_eV": -5.3, "upper_mark_eV": -3.2}}, "states_at_the_fermi_level_per_eV_per_atom": 0.44, "mean_states_per_eV_per_atom_in_ranges_from_the_fermi_level": {"−1.5 to 0 eV": 0.4, "−0.3 to 0 eV": 0.38, "0 to 0.3 eV": 0.51, "0 to 1.5 eV": 0.81}, "shares_at_the_fermi_level_percent": {"Y 4d": 56, "Sc 3d": 38, "N 2p": 1, "Ga 4p": 1, "the rest": 4}, "states_at_the_fermi_level_per_eV_per_atom_of_its_element": {"Y 4d": 0.61, "Sc 3d": 0.84, "Ga 4s": 0.002, "Ga 4p": 0.015, "N 2p": 0.031}}, "ground_state": {"method": "r²SCAN", "program": "our DFT code", "energy_above_hull_meV_per_atom": 38, "magnetic_order": "none"}, "notes_on_the_results": {"notes": ["Within 1.5 eV of the Fermi level the density of states, per eV and atom and averaged over about 0.1 eV, is highest (1.48) at +1.30 eV. Within 1.5 eV of the Fermi level it is lowest (0.12) at −0.70 eV."]}, "run_times": {"this_property": ["Our DFT code, r²SCAN single point with density of states (5 atoms, 8×8×8 k-mesh, 2,940-point k-mesh for the density of states): 25 s on 4 vCPUs (AMD EPYC)."]}}